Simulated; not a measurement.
{"material": "amorphous Al₇₇Hf₂₃ oxide", "family": "amorphous high-κ oxides", "design": {"base": "Al", "second": "Hf", "second_percent": 23, "third": null, "third_percent": 0, "fourth": null, "fourth_percent": 0, "nitrogen": 0}, "nominal_atomic_percent": {"Al": 29.45, "Hf": 8.8, "O": 61.76}, "method": "One cell of this glass, which learned potentials quenched from the melt and DFT then relaxed. One cell's values scatter about the glass's. Springs kept the hot anions from pairing. So fast a quench leaves more disorder than a real glass has, and the composition may really crystallise or unmix. VASP then calculated the cells in r²SCAN+rVV10 at one k-point, without spin. A cell counts as relaxed if no force is over 0.15 eV/Å. A learned potential proposes how the ions follow a strain or a field, and directions in which it slides are pinned. That can leave one cell's modulus a fifth too high. The moduli are Voigt's averages, an upper bound. Neighbours are counted within 1.32 times the cation's usual distance to its three nearest anions, and their means are over the cations. The mean bond length averages each kind of bond's median. The formation energy is from the elements' crystals and molecules, whose runs had their own cutoff and k-meshes, with no correction. The electrons' responses are plain r²SCAN's. The spectrum is of independent electrons on a finer mesh, with the empty bands raised by HSE06's shift. Tauc's line is fitted where α is 30,000 to 200,000 per cm, and no gap is given where it ends well below the cells' lowest transitions. The index is at 633 nm, from ε∞ in a finite field, with that spectrum's dispersion.", "check_against_measurements": {"summary": "Against measurements on dense films and bulk glasses of oxides and oxynitrides, this method's mean error, and its root-mean-square error in a change, were: density 1% low and 5% (45 cases); Young's modulus 18% low and 21% (29 cases); index 1% high and 3% (34 cases); dielectric constant κ 3% low and 37% (76 cases); Tauc gap 13% low and 23% (31 cases, and 1 with no value). Over amorphous materials of all sorts, they were 1% high and 2% for 50 bond lengths, and 1% high and 13% for 53 coordination numbers. No formation energy or thermal conductivity was compared.", "properties": {"density": {"bar": "met", "least_change_taken_as_resolved": "12%"}, "Young's modulus": {"bar": "missed, with an error in a change of 21% (23% among films), against a bar of 11% and 64% for predicting no change", "least_change_taken_as_resolved": "26%"}, "refractive index": {"bar": "missed, with an error in a change of 4.1% among films, against a bar of 3.5% and 19% for predicting no change", "least_change_taken_as_resolved": "7%"}, "dielectric constant κ": {"bar": "missed, with an error in a change of 37% (45% among films), against a bar of 15% and 90% for predicting no change", "least_change_taken_as_resolved": "57%"}, "Tauc gap": {"bar": "missed, with an error in a change of 23%, against a bar of 9% and 39% for predicting no change", "least_change_taken_as_resolved": "26%"}, "mean bond length": {"bar": "missed, with an error in a change of 2.7% among films, against a bar of 2% and 22% for predicting no change", "least_change_taken_as_resolved": "4%"}, "mean coordination number": {"bar": "missed, with an error in a change of 13% (15% among films), against a bar of 10% and 69% for predicting no change", "least_change_taken_as_resolved": "17%"}}}, "atoms_in_the_cell": {"Al": 30, "Hf": 9, "O": 63}, "density_g_per_cm3": 5.067, "youngs_modulus_gpa": 159.206, "mean_coordination": 5.077, "mean_bond_length_angstrom": 1.904, "formation_energy_ev_per_atom": -3.342, "static_dielectric_constant": 11.712, "refractive_index": 1.801, "tauc_gap_ev": 6.137, "bulk_modulus_gpa": 131.649, "shear_modulus_gpa": 61.307, "electronic_dielectric_constant": 3.183, "hse06_gap_between_levels_at_gamma_ev": 5.86, "failures": [], "structure_from_the_learned_potential": {"cubic_cell_side_angstrom": 10.418, "positions_angstrom": {"Al": [[5.437, 4.792, 1.677], [8.035, 2.427, 7.836], [5.419, 2.133, 6.941], [6.439, 9.05, 10.404], [9.513, 8.408, 9.415], [4.367, 0.507, 1.471], [5.309, 5.106, 9.014], [2.195, 8.992, 0.711], [7.053, 0.716, 2.13], [2.769, 1.304, 6.125], [10.036, 0.098, 7.048], [7.076, 3.284, 2.917], [8.616, 5.597, 2.661], [0.832, 4.312, 1.534], [7.706, 0.621, 5.015], [4.099, 7.403, 8.487], [1.753, 9.489, 8.169], [1.247, 1.297, 2.113], [7.92, 8.477, 2.744], [0.186, 7.183, 1.677], [1.382, 4.228, 8.981], [4.875, 7.879, 2.133], [2.957, 1.344, 9.187], [5.106, 6.946, 5.392], [10.042, 9.908, 1.772], [10.249, 2.112, 9.881], [2.954, 5.853, 0.758], [1.939, 6.396, 4.801], [0.354, 4.985, 6.749], [7.349, 4.748, 5.545]], "Hf": [[9.128, 7.722, 5.352], [7.123, 7.567, 7.877], [1.465, 9.628, 4.207], [3.865, 4.683, 6.361], [10.086, 2.421, 4.428], [8.737, 5.205, 9.763], [5.216, 9.734, 4.813], [6.104, 2.271, 10.05], [3.155, 3.192, 3.498]], "O": [[7.503, 9.446, 4.257], [3.023, 1.485, 2.323], [5.196, 3.536, 2.959], [0.108, 9.271, 5.587], [4.486, 6.247, 1.716], [7.738, 3.419, 9.287], [10.416, 0.58, 3.338], [2.066, 4.669, 7.405], [2.333, 10.149, 9.722], [7.101, 2.319, 1.39], [1.458, 5.158, 0.002], [5.081, 6.241, 7.503], [10.178, 3.712, 5.799], [6.076, 0.271, 0.537], [0.032, 9.34, 8.315], [7.797, 1.717, 3.619], [6.116, 0.846, 5.757], [5.653, 5.256, 5.185], [3.415, 6.622, 5.731], [9.136, 1.126, 5.863], [7.172, 4.856, 1.902], [4.914, 3.707, 7.898], [1.58, 2.499, 9.345], [1.675, 1.883, 4.822], [5.453, 8.35, 9.107], [1.916, 7.805, 3.827], [6.519, 8.172, 1.57], [4.151, 1.615, 0.004], [9.928, 3.635, 0.404], [8.285, 9.971, 1.745], [8.346, 8.817, 6.788], [10.155, 4.532, 8.348], [7.969, 6.236, 6.319], [3.817, 1.307, 7.613], [6.536, 1.478, 8.238], [1.552, 9.878, 2.086], [3.274, 10.228, 5.113], [0.812, 2.944, 2.706], [0.377, 6.437, 5.735], [2.453, 4.676, 4.672], [2.701, 4.423, 1.925], [5.458, 0.322, 2.953], [5.752, 8.354, 6.244], [4.049, 2.719, 5.562], [2.664, 8.104, 7.961], [7.211, 3.239, 6.465], [0.068, 8.649, 0.452], [4.978, 7.925, 3.865], [9.466, 1.494, 8.381], [3.838, 6.048, 9.618], [8.249, 4.22, 4.0], [7.851, 8.91, 9.427], [9.163, 6.878, 8.672], [5.282, 4.085, 0.087], [1.467, 0.502, 7.116], [6.89, 5.918, 9.235], [9.039, 6.438, 0.991], [3.935, 9.157, 1.284], [8.038, 6.933, 3.69], [0.103, 5.57, 2.629], [9.851, 8.381, 2.884], [1.974, 7.294, 1.169], [0.093, 0.992, 0.771]]}}, "structure_relaxed_by_dft": {"cubic_cell_side_angstrom": 10.392, "positions_angstrom": {"Al": [[5.422, 4.768, 1.676], [8.019, 2.421, 7.804], [5.406, 2.128, 6.915], [6.409, 9.025, 10.372], [9.498, 8.366, 9.409], [4.355, 0.508, 1.469], [5.299, 5.095, 8.988], [2.18, 8.969, 0.709], [7.04, 0.713, 2.119], [2.749, 1.309, 6.113], [9.973, 0.062, 7.035], [7.062, 3.263, 2.905], [8.603, 5.574, 2.647], [0.833, 4.298, 1.528], [7.697, 0.597, 5.012], [4.082, 7.387, 8.446], [1.745, 9.468, 8.135], [1.241, 1.296, 2.119], [7.893, 8.435, 2.722], [0.203, 7.166, 1.698], [1.379, 4.219, 8.953], [4.849, 7.851, 2.127], [2.947, 1.346, 9.168], [5.107, 6.926, 5.374], [10.017, 9.885, 1.782], [10.209, 2.106, 9.861], [2.947, 5.827, 0.751], [1.933, 6.398, 4.79], [0.334, 4.996, 6.74], [7.341, 4.743, 5.524]], "Hf": [[9.087, 7.736, 5.314], [7.104, 7.565, 7.853], [1.464, 9.632, 4.213], [3.855, 4.676, 6.34], [10.018, 2.439, 4.406], [8.71, 5.195, 9.751], [5.199, 9.711, 4.805], [6.094, 2.262, 10.014], [3.14, 3.171, 3.503]], "O": [[7.51, 9.39, 4.256], [3.018, 1.464, 2.323], [5.192, 3.509, 2.951], [0.098, 9.246, 5.574], [4.471, 6.218, 1.716], [7.718, 3.413, 9.256], [10.379, 0.588, 3.344], [2.056, 4.675, 7.381], [2.331, 10.119, 9.692], [7.107, 2.311, 1.376], [1.441, 5.152, 10.39], [5.075, 6.226, 7.474], [10.147, 3.713, 5.795], [6.06, 0.271, 0.532], [0.034, 9.304, 8.313], [7.779, 1.698, 3.615], [6.106, 0.847, 5.737], [5.65, 5.24, 5.157], [3.415, 6.61, 5.712], [9.115, 1.13, 5.856], [7.164, 4.833, 1.885], [4.903, 3.696, 7.877], [1.569, 2.494, 9.325], [1.675, 1.892, 4.8], [5.424, 8.342, 9.074], [1.916, 7.807, 3.822], [6.491, 8.145, 1.558], [4.136, 1.622, 0.011], [9.891, 3.624, 0.422], [8.263, 9.934, 1.742], [8.334, 8.847, 6.782], [10.12, 4.501, 8.333], [7.952, 6.237, 6.295], [3.799, 1.309, 7.596], [6.525, 1.464, 8.206], [1.547, 9.849, 2.094], [3.275, 10.215, 5.112], [0.805, 2.94, 2.702], [0.365, 6.431, 5.705], [2.454, 4.681, 4.643], [2.699, 4.388, 1.901], [5.454, 0.314, 2.947], [5.751, 8.332, 6.232], [4.047, 2.713, 5.542], [2.652, 8.084, 7.902], [7.193, 3.239, 6.444], [0.082, 8.626, 0.471], [4.968, 7.907, 3.855], [9.43, 1.477, 8.372], [3.828, 6.039, 9.587], [8.249, 4.19, 3.982], [7.835, 8.863, 9.422], [9.165, 6.845, 8.64], [5.272, 4.072, 0.083], [1.444, 0.496, 7.082], [6.873, 5.917, 9.212], [9.024, 6.438, 0.995], [3.923, 9.131, 1.278], [8.0, 6.895, 3.671], [0.107, 5.552, 2.632], [9.819, 8.356, 2.902], [1.98, 7.27, 1.175], [0.092, 0.987, 0.775]]}}, "run_times": ["melt and quench on the learned potential PET-MAD-S 1.6 (with VASP's single points, to correct its pressure), 6 runs (102 atoms): 4,087 to 11,148 s each on 4 vCPUs (AMD EPYC, Intel Xeon).", "r²SCAN+rVV10 relaxation in VASP, 6 runs (102 atoms): 201 to 461 s each on 16 vCPUs (AMD EPYC, Intel Xeon).", "r²SCAN response to a field in VASP, 4 runs (102 atoms): 662 to 1,243 s each on 16 vCPUs (AMD EPYC).", "r²SCAN+rVV10 force constants in VASP, 4 runs (102 atoms): 458 to 693 s each on 16 vCPUs (AMD EPYC, Intel Xeon).", "r²SCAN+rVV10 elastic constants in VASP, 6 runs (102 atoms): 647 to 1,034 s each on 16 vCPUs (AMD EPYC, Intel Xeon).", "HSE06 levels in VASP, 4 runs (102 atoms): 118 to 156 s each on 16 vCPUs (AMD EPYC).", "r²SCAN optical spectrum in VASP, 4 runs (102 atoms): 335 to 755 s each on 16 vCPUs (AMD EPYC, Intel Xeon)."]}